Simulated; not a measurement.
{"formula": "CsRb2BP2", "space_group": "C2/c", "property": "Bader charges", "method": {"name": "r²SCAN+rVV10, with Bader's analysis of the density", "program": "our DFT code", "known_error": "In our tests on over 100 crystals, our DFT code's and VASP's mean charges of an element differed by 0.01 e in the median, and by about 0.3 e at most, in perchlorates, where our DFT code's match a calculation with all the electrons."}, "notes": ["A Bader charge is not an oxidation state: in a salt it's usually smaller, and in an alloy it also counts how the atoms share the space.", "Our own script averages the atoms' charges, and gives any maximum of the density on a bond between two like atoms of a non-metal or metalloid to those atoms.", "The remaining notes are on the crystal's structure and ground state.", "The gap in r²SCAN+rVV10 is typically 20 to 30% too narrow, by our tests."], "values": {"mean_charges_e": {"Cs": 0.74, "Rb": 0.78, "B": -1.14, "P": -0.58}, "mean_basin_volumes_Å3": {"Cs": 39.1, "Rb": 30.0, "B": 18.6, "P": 40.1}}, "structure": {"cell": {"a": 9.771, "b": 9.043, "c": 9.609, "beta": 110.28}, "sites": [["Cs", "4e", 0, 0.1633, 0.25], ["Rb", "8f", 0.2107, 0.4498, 0.9836], ["B", "4e", 0, 0.7769, 0.25], ["P", "8f", 0.1198, 0.225, 0.6478]], "relaxed_in": "r²SCAN+rVV10", "starting_structure": "a calculated one, made by putting other elements into a structure from the Materials Project or the Crystallography Open Database and relaxing it with the learned potential PET-OMat"}, "ground_state": {"method": "r²SCAN+rVV10", "program": "our DFT code", "energy_above_hull_meV_per_atom": 1, "magnetic_order": "none"}, "run_times": {"this_property": ["Our DFT code, r²SCAN+rVV10 single point with Bader charges (12 atoms, 96 k-points): 13 s on 16 vCPUs (Intel Xeon)."]}}